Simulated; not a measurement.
{"formula": "Sn2TeSe6", "space_group": "C2/m", "property": "surface energy and band edges", "of": {"face": "(2 0 -1)", "termination": "3 Se, with Sn2Te at 1.61 Å beneath it as cut"}, "method": {"name": "r²SCAN+rVV10 on a slab, with HSE06 for the band edges that are marked so", "program": "dft", "known_error": "In our tests on ten faces, ionisation energies were on average 0.4 eV off in HSE06 and 0.8 in r²SCAN, and up to 1.1 and 1.7 too low (MgO), and seven faces' affinities 0.3 and 0.4 eV off on average, and up to 0.9 and 1.2; the surface energy is untested."}, "notes": ["Layers, chains or molecules can stay where the learned potential left them, with forces under the limit, so the outer atoms' moves are unsure.", "The cut breaks no bond between nearest neighbours.", "The slab is bare and stoichiometric. A learned potential (PET-OMat) chose its cut and starting positions, from which r²SCAN+rVV10 relaxed it, with its middle held. A reconstruction may have been missed.", "The values leave out spin–orbit coupling."], "caution": "The crystal's structure or ground state is in some doubt; see the notes after the results.", "values": {"surface_energy_J_per_m2": 0.15, "cleavage_energy_meV_per_A2": 18.7, "ionisation_energy_eV": 5.62, "electron_affinity_eV": 5.32, "ionisation_energy_hse06_eV": 5.74, "electron_affinity_hse06_eV": 5.15, "gap_at_face_eV": 0.3, "tensile_surface_stress_averaged_over_directions_N_per_m": 0.1, "outer_atoms_move_out_from_slab_middle_A": {"Se": 0.0}}, "structure": {"cell": {"a": 16.674, "b": 3.864, "c": 7.734, "beta": 103.06}, "sites": [["Sn", "4i", 0.3327, 0, 0.6649], ["Te", "2a", 0, 0, 0], ["Se", "4i", 0.1725, 0, 0.0898], ["Se", "4i", 0.166, 0, 0.5824], ["Se", "4i", 0.5002, 0, 0.7376]], "relaxed_in": "r²SCAN+rVV10", "starting_structure": "a calculated one from the Alexandria database", "slab": {"atoms": 27, "thickness_A": 18.8, "surface_cell": {"a": 3.86, "b": 10.19, "gamma": 79.1}}}, "ground_state": {"method": "r²SCAN+rVV10", "program": "dft", "energy_above_hull_meV_per_atom": 8, "magnetic_order": "none"}, "notes_on_the_results": {"notes": ["The remaining notes are on the crystal's structure and ground state.", "In r²SCAN+rVV10, a gap as narrow as this crystal's is often half the real one, or less."]}, "run_times": {"this_property": ["The learned potential PET-OMat, first guess at the structure, which DFT may not use (9 atoms): 8 s on 4 vCPUs (Intel Xeon).", "The learned potential PET-OMat, screening and relaxations of candidate slabs, 3 runs (at most 128 atoms): from 90 s (1 face) to 3.8 min (16 faces) on 16 vCPUs (AMD EPYC), summing to 7.3 min.", "r²SCAN+rVV10 relaxation in a fixed cell, 6 runs (cell with vacuum): from 11 s (18 atoms, 18 k-points, 5 steps) to 2.4 min (45 atoms, 12 k-points, 7 steps) on 16 vCPUs (AMD EPYC), summing to 6.5 min.", "r²SCAN+rVV10 single point, 9 runs (cell with vacuum): from 9 s (18 atoms, 24 k-points) to 72 s (45 atoms, 16 k-points) on 16 vCPUs (AMD EPYC), summing to 6.3 min.", "r²SCAN+rVV10 single point, 5 runs: from 23 s (18 atoms, 10 k-points, cell with vacuum) to 40 s (27 atoms, 5 k-points, cell with vacuum) on 4 vCPUs (AMD EPYC), summing to 2.4 min.", "r²SCAN+rVV10 single point with band energies, 3 runs (cell with vacuum): from 34 s (27 atoms, 24 k-points, bands at 24 k-points) to 3.0 min (45 atoms, 16 k-points, bands at 24 k-points) on 16 vCPUs (AMD EPYC), summing to 5.3 min.", "r²SCAN+rVV10 single point with band energies, 2 runs (9 atoms, bands at 1 k-point): 12 s (80 k-points) and 13 s (96 k-points) on 4 vCPUs (AMD EPYC).", "HSE06 single point with band energies (9 atoms, 80 k-points, bands at 6 k-points): 44 s on 16 vCPUs (AMD EPYC).", "HSE06 single point, 3 runs (cell with vacuum): from 50 s (18 atoms, 10 k-points) to 3.2 min (27 atoms, 10 k-points) on 16 vCPUs (AMD EPYC), summing to 5.5 min.", "Together these used 8.7 vCPU-hours.", "These runs were for 3 cuts of its faces together."]}}